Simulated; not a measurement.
{"material": "amorphous SiO₂/largely crystalline HfO₂ with an oxide layer of 75% Ba and 25% Y", "family": "dipole layers between amorphous silica and largely crystalline hafnia", "design": {"dopant": "Ba", "codopant": "Y", "share": 25}, "added_cations_1e14_per_cm2": {"Ba": 5.44, "Y": 1.81}, "method": "Learned potentials made this structure. NEP89 quenched the two films, and PET-MAD relaxed them, and then, with every mass set to 25 u, melted the middle of the stack at 5000 K, held it at 3200 K for 4.5 ps, cooled it to 1400 K in 9 ps and then to 100 K, and relaxed it. r²SCAN at 500 eV (PAW, Γ point, dipole correction) then relaxed it for up to 12 steps, towards 0.12 eV/Å. Atoms tagged 0 stayed where the potentials put them, and those tagged 2 moved as one body. The undoped stacks' and crystalline oxides' values were calculated beforehand in the DFT code, with the same PAW files. A threshold shift is the vacuum step of a blank, which is the same stack with a layer of HfO₂, less this stack's.", "check_against_measurements": "This method missed its check: for six elements, differences between mean shifts were 0.32 V off, where 0.25 was allowed and predicting no change gives 0.44. That supports a large change's direction, and not its size. The other quantities are unchecked. No measured shift was compared for Ba. Measured with Y alone, in other stacks: −0.14 V for 0.1 nm of its oxide, and −0.22 V for 0.7 nm (Zheng et al., IEEE Transactions on Electron Devices, 2022).", "limits": "There is no silicon channel, gate metal or fixed charge, and the layer was put at the interface by hand. The potentials have no explicit long-range electrostatics. PET-MAD's energies favour large dipoles more than r²SCAN's do, so it probably exaggerates differences between layers. The slab's free faces can set its gap. The melt's height is fixed by an assumed volume for each oxide, which the added thickness mostly repeats.", "note": "This is one small glass. Its step scatters from glass to glass by 0.6 to 1.2 V, depending on the layer, so only the mean of many is a prediction. A state's shares are as the DFT code divides it among the atoms, and another division would give other shares.", "zero_of_the_shifts": "The blank only adds HfO₂ to HfO₂, which should shift nothing, yet its vacuum step lies 0.26 ± 0.05 V from that of the stack with no layer, for an unknown cause. So the zero of these shifts is unsure by about that much, and those from the blank were mostly more negative than the measured ones.", "threshold_shift_of_all_cells_V": {"mean": -1.22, "standard_error": 0.086, "cells": 128, "mean_from_the_stack_with_no_layer": -0.955}, "r2SCAN": {"vacuum_step_hafnia_less_silica_eV": -0.531, "slab_gap_eV": 3.735, "highest_filled_state_shares": {"Si": 0.0, "O": 0.92, "Hf": 0.03, "Ba": 0.04, "Y": 0.0}, "lowest_empty_state_shares": {"Si": 0.36, "O": 0.62, "Hf": 0.0, "Ba": 0.02, "Y": 0.0}, "threshold_shift_V": -1.264, "largest_force_left_eV_per_angstrom": 0.03, "dopants": {"Ba": {"effective_coordination_number": 5.43, "oxygen_bond_angstrom": 2.715, "share_of_its_oxygens_on_Si": 0.41, "share_of_its_oxygens_on_Hf": 0.62}, "Y": {"effective_coordination_number": 4.83, "oxygen_bond_angstrom": 2.252, "share_of_its_oxygens_on_Si": 0.4, "share_of_its_oxygens_on_Hf": 0.7}}, "Si_O_Si_bridges": 43, "oxygens_on_one_Si": 9, "O_O_bonds": 0}, "structure_from_the_learned_potentials": {"cell_angstrom": [10.5, 10.5, 30.0], "elements": "Si O O Si O O Si O O O O O O O O O O O Si Si O Si O O O O Si Si O O Si O O Si Si O Si O Si Si O O O O Si Si O O O O O O O Si Si O O O Si Si Si O O Si O O O Si O O O Si O O O O Hf O O O O Hf O O O O Hf O O O O O O Hf O Hf O O Hf O O O O Hf Hf Hf Hf Hf O Hf Hf Hf Hf O Hf Hf Hf O Hf O O O O Hf O Hf O O O O O O O O O O Hf O O Hf O Hf O O O O Ba Ba O Ba O Ba Ba O O Ba Y O O Y O", "tags": "00100110100011011001000010011011101100100111100001101101110010010111010111121121111211222212122221221222112121112122112211122111221212221122211211111111111111111", "positions_angstrom": [[9.808, 4.388, 6.252], [6.827, 3.411, 8.046], [10.067, 6.885, 12.209], [0.954, 9.727, 6.7], [6.502, 7.398, 5.704], [4.912, 6.925, 10.092], [2.979, 4.517, 9.422], [2.878, 5.903, 8.608], [8.478, 7.661, 10.068], [0.759, 0.532, 5.714], [5.803, 4.938, 6.256], [9.678, 7.114, 7.708], [8.593, 6.928, 14.512], [4.956, 0.712, 11.396], [9.866, 4.404, 7.867], [2.796, 8.306, 9.243], [1.732, 0.261, 13.959], [4.779, 7.23, 7.541], [6.358, 0.833, 6.688], [9.526, 1.53, 10.976], [8.28, 4.0, 5.858], [10.03, 7.358, 6.144], [0.396, 3.266, 5.759], [7.738, 0.859, 7.586], [9.475, 4.426, 12.607], [0.888, 8.255, 6.018], [6.811, 3.658, 6.45], [9.477, 8.093, 11.316], [2.721, 9.793, 11.34], [4.859, 0.7, 7.404], [0.072, 4.018, 9.276], [2.293, 7.269, 11.553], [3.277, 4.78, 10.994], [3.263, 0.778, 7.838], [5.816, 3.574, 9.284], [3.971, 6.248, 13.224], [3.914, 7.117, 8.884], [10.159, 9.804, 7.722], [9.359, 2.999, 13.391], [6.037, 6.415, 6.899], [4.265, 3.652, 8.865], [1.463, 5.205, 12.705], [6.309, 3.504, 10.723], [1.645, 3.662, 9.127], [2.882, 5.877, 12.131], [0.844, 1.93, 6.564], [7.196, 6.24, 8.057], [6.655, 10.052, 5.707], [10.175, 5.834, 5.578], [2.61, 1.827, 11.992], [0.068, 5.299, 10.291], [2.39, 1.992, 7.127], [0.334, 8.734, 10.633], [3.421, 0.754, 11.024], [7.415, 8.677, 6.101], [8.942, 0.508, 9.846], [0.298, 0.803, 11.648], [3.167, 1.009, 9.429], [9.21, 0.554, 8.233], [8.287, 7.394, 8.476], [1.295, 1.313, 12.856], [6.299, 2.237, 5.843], [8.869, 8.301, 5.456], [1.975, 8.543, 10.627], [10.222, 1.77, 7.764], [0.395, 2.475, 13.593], [8.612, 1.979, 12.274], [7.926, 8.324, 14.059], [7.6, 8.695, 7.743], [9.84, 2.884, 10.153], [2.43, 9.941, 7.368], [0.042, 5.382, 11.908], [5.965, 2.458, 20.197], [6.357, 10.06, 20.943], [5.869, 7.709, 19.882], [6.268, 9.044, 24.532], [6.443, 6.074, 18.852], [0.417, 7.088, 19.509], [2.77, 9.046, 24.534], [2.72, 10.244, 20.955], [7.73, 9.657, 18.711], [4.851, 6.483, 15.118], [6.211, 1.161, 17.212], [4.515, 6.641, 22.53], [9.688, 5.776, 16.866], [8.288, 1.772, 19.38], [4.513, 2.643, 24.106], [9.766, 6.605, 24.491], [1.017, 9.365, 22.721], [2.767, 3.792, 24.544], [3.329, 5.652, 15.946], [6.264, 1.35, 24.477], [6.342, 4.929, 20.872], [2.767, 10.48, 23.001], [1.009, 1.395, 22.521], [6.269, 10.481, 23.004], [4.513, 1.39, 22.52], [1.008, 4.511, 18.638], [9.768, 10.485, 23.007], [9.768, 9.048, 24.539], [7.854, 4.5, 18.666], [4.518, 9.363, 22.715], [8.017, 1.394, 22.525], [4.518, 7.897, 24.111], [2.55, 0.695, 19.048], [7.861, 3.393, 20.377], [1.014, 2.643, 24.111], [1.215, 3.471, 20.227], [6.262, 3.792, 24.534], [1.113, 8.601, 20.552], [7.913, 8.674, 20.401], [9.789, 5.621, 18.809], [8.02, 7.897, 24.111], [6.321, 6.494, 16.89], [6.265, 5.232, 23.01], [2.766, 5.232, 23.016], [4.475, 8.976, 20.573], [0.824, 1.691, 19.451], [1.018, 7.899, 24.116], [9.765, 1.352, 24.481], [8.272, 6.921, 19.498], [2.98, 7.736, 20.374], [9.764, 4.304, 20.684], [9.767, 5.235, 23.017], [8.02, 6.643, 22.529], [2.831, 10.096, 15.518], [2.595, 0.903, 17.021], [2.729, 4.702, 20.973], [8.018, 4.117, 22.724], [8.021, 9.366, 22.718], [9.721, 9.452, 20.878], [2.767, 6.604, 24.487], [4.241, 8.523, 15.876], [2.763, 1.35, 24.472], [1.016, 4.118, 22.729], [6.27, 6.601, 24.481], [6.497, 0.788, 19.09], [1.347, 9.553, 18.844], [4.512, 4.114, 22.719], [8.015, 2.646, 24.111], [9.764, 3.794, 24.543], [4.508, 3.898, 20.42], [3.238, 2.601, 19.509], [1.013, 6.646, 22.533], [8.455, 3.232, 14.668], [4.506, 10.261, 19.03], [4.179, 3.17, 16.741], [9.859, 0.247, 17.635], [4.725, 4.953, 18.762], [2.614, 7.028, 17.939], [6.295, 8.073, 14.027], [5.84, 2.55, 13.091], [5.614, 8.681, 11.611], [8.46, 8.762, 12.438], [4.614, 0.614, 14.851], [0.684, 6.788, 14.967], [6.025, 9.893, 15.864], [8.109, 9.592, 15.038], [1.458, 8.792, 16.044], [7.885, 5.217, 15.704], [5.861, 4.744, 14.896]]}, "structure_after_r2SCAN": {"cell_angstrom": [10.5, 10.5, 30.0], "elements": "Si O O Si O O Si O O O O O O O O O O O Si Si O Si O O O O Si Si O O Si O O Si Si O Si O Si Si O O O O Si Si O O O O O O O Si Si O O O Si Si Si O O Si O O O Si O O O Si O O O O Hf O O O O Hf O O O O Hf O O O O O O Hf O Hf O O Hf O O O O Hf Hf Hf Hf Hf O Hf Hf Hf Hf O Hf Hf Hf O Hf O O O O Hf O Hf O O O O O O O O O O Hf O O Hf O Hf O O O O Ba Ba O Ba O Ba Ba O O Ba Y O O Y O", "tags": "00100110100011011001000010011011101100100111100001101101110010010111010111121121111211222212122221221222112121112122112211122111221212221122211211111111111111111", "positions_angstrom": [[9.808, 4.388, 6.252], [6.827, 3.411, 8.046], [10.107, 6.828, 12.168], [0.954, 9.727, 6.7], [6.502, 7.398, 5.704], [4.902, 6.919, 10.094], [2.973, 4.504, 9.391], [2.878, 5.903, 8.608], [8.508, 7.635, 10.058], [0.759, 0.532, 5.714], [5.803, 4.938, 6.256], [9.678, 7.114, 7.708], [8.666, 6.766, 14.414], [5.05, 0.657, 11.267], [9.866, 4.404, 7.867], [2.788, 8.298, 9.207], [1.748, 0.101, 13.81], [4.779, 7.23, 7.541], [6.358, 0.833, 6.688], [9.588, 1.496, 10.93], [8.28, 4.0, 5.858], [10.03, 7.358, 6.144], [0.396, 3.266, 5.759], [7.738, 0.859, 7.586], [9.558, 4.343, 12.6], [0.888, 8.255, 6.018], [6.811, 3.658, 6.45], [9.513, 8.049, 11.303], [2.791, 9.757, 11.307], [4.859, 0.7, 7.404], [0.08, 3.996, 9.259], [2.295, 7.236, 11.509], [3.291, 4.744, 10.951], [3.263, 0.778, 7.838], [5.816, 3.556, 9.294], [4.05, 6.254, 13.105], [3.914, 7.117, 8.884], [10.159, 9.804, 7.722], [9.46, 2.903, 13.365], [6.037, 6.415, 6.899], [4.265, 3.652, 8.865], [1.523, 5.158, 12.657], [6.327, 3.474, 10.726], [1.648, 3.64, 9.082], [2.923, 5.856, 12.069], [0.844, 1.93, 6.564], [7.196, 6.24, 8.057], [6.655, 10.052, 5.707], [10.175, 5.834, 5.578], [2.728, 1.778, 11.992], [0.093, 5.268, 10.271], [2.39, 1.992, 7.127], [0.358, 8.723, 10.628], [3.499, 0.715, 10.987], [7.415, 8.677, 6.101], [8.946, 0.478, 9.836], [0.416, 0.81, 11.513], [3.159, 1.009, 9.419], [9.21, 0.554, 8.233], [8.287, 7.394, 8.476], [1.38, 1.235, 12.775], [6.299, 2.237, 5.843], [8.869, 8.301, 5.456], [1.997, 8.527, 10.607], [10.222, 1.77, 7.764], [0.5, 2.388, 13.551], [8.705, 1.89, 12.254], [8.015, 8.178, 14.027], [7.6, 8.695, 7.743], [9.835, 2.863, 10.118], [2.43, 9.941, 7.368], [0.088, 5.33, 11.886], [6.035, 2.371, 19.914], [6.411, 10.017, 20.629], [5.923, 7.628, 19.642], [6.328, 9.012, 24.216], [6.501, 5.978, 18.655], [0.464, 7.022, 19.257], [2.83, 9.015, 24.218], [2.798, 10.222, 20.643], [7.727, 9.555, 18.372], [4.93, 6.342, 15.001], [6.218, 1.112, 16.918], [4.574, 6.609, 22.213], [9.77, 5.657, 16.677], [8.35, 1.684, 19.066], [4.573, 2.612, 23.789], [9.826, 6.573, 24.174], [1.076, 9.334, 22.404], [2.826, 3.76, 24.227], [3.38, 5.477, 15.74], [6.324, 1.319, 24.16], [6.402, 4.848, 20.57], [2.827, 10.449, 22.684], [1.069, 1.364, 22.204], [6.328, 10.45, 22.687], [4.572, 1.359, 22.204], [1.1, 4.453, 18.39], [9.828, 10.454, 22.69], [9.828, 9.017, 24.222], [7.911, 4.413, 18.381], [4.577, 9.332, 22.398], [8.077, 1.363, 22.208], [4.578, 7.866, 23.794], [2.598, 0.609, 18.74], [7.922, 3.274, 20.09], [1.074, 2.612, 23.794], [1.289, 3.363, 19.944], [6.321, 3.76, 24.217], [1.156, 8.548, 20.272], [7.957, 8.619, 20.097], [9.849, 5.53, 18.607], [8.079, 7.866, 23.795], [6.375, 6.4, 16.691], [6.325, 5.2, 22.693], [2.825, 5.201, 22.7], [4.534, 8.93, 20.277], [0.888, 1.628, 19.089], [1.077, 7.868, 23.799], [9.824, 1.321, 24.165], [8.328, 6.854, 19.227], [3.025, 7.697, 20.163], [9.828, 4.198, 20.39], [9.826, 5.203, 22.701], [8.08, 6.612, 22.212], [2.919, 9.896, 15.314], [2.701, 0.786, 16.718], [2.793, 4.631, 20.664], [8.077, 4.086, 22.407], [8.081, 9.334, 22.402], [9.759, 9.408, 20.559], [2.827, 6.573, 24.17], [4.282, 8.304, 15.78], [2.822, 1.318, 24.155], [1.076, 4.087, 22.412], [6.33, 6.57, 24.165], [6.559, 0.728, 18.783], [1.409, 9.47, 18.561], [4.572, 4.083, 22.402], [8.075, 2.614, 23.794], [9.824, 3.763, 24.226], [4.561, 3.796, 20.152], [3.306, 2.505, 19.228], [1.072, 6.614, 22.216], [8.555, 3.079, 14.642], [4.576, 10.151, 18.687], [4.208, 3.074, 16.499], [9.932, 0.041, 17.243], [4.772, 4.858, 18.497], [2.707, 6.772, 17.822], [6.387, 7.935, 14.002], [5.981, 2.358, 13.09], [5.575, 8.638, 11.706], [8.516, 8.706, 12.436], [4.734, 0.235, 14.548], [0.768, 6.623, 14.887], [6.085, 9.659, 15.816], [8.208, 9.414, 15.047], [1.497, 8.672, 15.871], [7.941, 5.055, 15.624], [5.92, 4.58, 14.754]]}, "run_times": ["melt and quench of 2 cells with the learned potential PET-MAD, 64 runs (161 atoms): 1,936 to 6,638 s each on 4 vCPUs (AMD EPYC, Intel Xeon).", "r²SCAN relaxation, 128 runs (161 atoms): 107 to 960 s each on 16 vCPUs (AMD EPYC, Intel Xeon).", "HSE06 single point, 4 runs (161 atoms): 423 to 945 s each on 16 vCPUs (AMD EPYC, Intel Xeon)."]}